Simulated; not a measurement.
{"formula": "WMo3Fe8", "space_group": "R3m", "property": "electric field gradients and quadrupole couplings", "method": {"name": "r²SCAN", "program": "dft", "known_error": "In our tests on 74 crystals, none a known magnet or with a U, 83 quadrupole couplings lay typically 10% from the measured ones, but small ones can be far off, and in four salts with nearly degenerate d orbitals Fe's Mössbauer splittings were mostly 1.6 to 3 times too large."}, "notes": ["The gradients are for atoms at rest. Vzz is the tensor's principal value of largest size. A coupling is the size of eQVzz/h, for the isotope's tabulated quadrupole moment Q (Stone, IAEA, INDC(NDS)-0833, 2021). A site's number counts its element's sites in the structure's order.", "Spin–orbit coupling is left out, which can move the gradients at and beside W. In our tests it moved some heavy elements' by next to nothing, and Bi's in Bi₂Se₃ by over half.", "We haven't compared a gradient at W with measurement, so the known error doesn't cover it.", "The gradients are those of the magnetic state, whose order, uneven filling of the orbitals or slight distortion can give a site a gradient or an asymmetry that the structure's symmetry forbids. Where it makes a site's atoms differ, the largest is given. An NQR line leaves out the hyperfine field of that order, which would split it.", "The remaining notes are on the crystal's structure and ground state.", "r²SCAN puts the magnetic metals Cr, Fe and Co too low in energy beside many of their compounds, so one that has been made can seem unstable, most of all where that element is among its competing phases.", "r²SCAN can give a metal moments that are too large, or that the real one lacks, and can choose the wrong order."], "caution": "Some of these results are doubtful; see the notes after them.", "values": {"sites": {"W": {"Vzz_1e21_V_per_m2": -0.03}, "Mo1": {"Vzz_1e21_V_per_m2": -0.39, "asymmetry": 0.0, "Vzz_axis": "along c (towards a neighbouring W)", "isotope": "95Mo", "quadrupole_coupling_size_MHz": 0.207, "highest_NQR_line_MHz": 0.062}, "Mo2": {"Vzz_1e21_V_per_m2": -0.03}, "Mo3": {"Vzz_1e21_V_per_m2": 0.39, "asymmetry": 0.0, "Vzz_axis": "along c (towards a neighbouring Mo)", "isotope": "95Mo", "quadrupole_coupling_size_MHz": 0.206, "highest_NQR_line_MHz": 0.062}, "Fe1": {"Vzz_1e21_V_per_m2": -4.01, "asymmetry": 0.0}, "Fe2": {"Vzz_1e21_V_per_m2": -4.15, "asymmetry": 0.0}, "Fe3": {"Vzz_1e21_V_per_m2": -4.16, "asymmetry": 0.02}, "Fe4": {"Vzz_1e21_V_per_m2": -4.0, "asymmetry": 0.02}}}, "structure": {"cell": {"a": 4.788, "c": 23.46}, "sites": [["W", "3a", 0, 0, 0], ["Mo", "3a", 0, 0, 0.1248], ["Mo", "3a", 0, 0, 0.5], ["Mo", "3a", 0, 0, 0.6252], ["Fe", "3a", 0, 0, 0.3126], ["Fe", "3a", 0, 0, 0.8125], ["Fe", "9b", 0.1665, 0.8335, 0.896], ["Fe", "9b", 0.1667, 0.8333, 0.3957]], "relaxed_in": "r²SCAN", "starting_structure": "a calculated one from the Alexandria database"}, "ground_state": {"method": "r²SCAN", "program": "dft", "energy_above_hull_meV_per_atom": 148, "magnetic_order": "ferromagnetic"}, "notes_on_the_results": {"notes": ["At Mo2, a coarser mesh of k-points changes the gradient by 34%.", "By Löwdin's projections, Mo1's d orbitals hold 5.41 electrons, and dxy + dx²−y² − (dxz + dyz)/2 − dz² is −0.01, with z along the axis of Vzz; Mo2's d orbitals hold 5.41 electrons, and dxy + dx²−y² − (dxz + dyz)/2 − dz² is 0.00, with z along the axis of Vzz; Mo3's d orbitals hold 5.43 electrons, and dxy + dx²−y² − (dxz + dyz)/2 − dz² is +0.01, with z along the axis of Vzz. These counts move charge from anions to cations, so they compare only between sites with like neighbours, and to about 0.03 electron. A positive imbalance makes Vzz more positive, but uneven p orbitals, which aren't counted, often outweigh it.", "At W, Fe1, Fe2, Fe3 and Fe4, a coarser mesh of k-points may change the gradient by up to a quarter, or by 0.04 × 10²¹ V/m² where it is small.", "At W the asymmetry comes out as 0.00. Only Vzz is given as a value, and it shows only that the gradient is near zero, since in a metal so small a one may be mostly the k-mesh's noise.", "At Mo2 the asymmetry comes out as 0.00, with Vzz along c (towards a neighbouring Mo), and 95Mo's coupling and highest NQR line as 0.013 and 0.004 MHz. Only Vzz is given as a value, and it shows only that the gradient is near zero, since in a metal so small a one may be mostly the k-mesh's noise.", "The remaining notes are on the crystal's structure and ground state.", "Another structure of this formula, one from Alexandria in space group P3m1, lies 8 meV per atom below the crystal."]}, "run_times": {"this_property": ["r²SCAN single point with electric field gradients, 2 runs (12 atoms, spin-polarised): 2.0 min (784 k-points) and 2.6 min (1,323 k-points) on 16 vCPUs (Intel Xeon).", "r²SCAN single point (12 atoms, 784 k-points, spin-polarised): 1.8 min on 16 vCPUs (Intel Xeon).", "Together these used 1.7 vCPU-hours."]}}